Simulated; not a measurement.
{"formula": "Cs2Cu2TiSe4", "space_group": "P4_2/mcm", "property": "band gap", "method": {"name": "HSE06, without phonons or spin–orbit coupling, but for the values that name the coupling", "program": "dft", "known_error": "In our tests on nine compounds of Cu with an early transition metal, HSE06 was usually too wide, by 0.3 eV on average, and in two such oxides of Ag it was within 0.25."}, "values": {"band_gap_eV": 2.23, "gap_type": "indirect", "valence_top_at": "M", "conduction_bottom_at": "Γ", "least_direct_gap_eV": 2.68, "least_direct_gap_at": "Γ", "band_gap_with_spin_orbit_eV": 2.23}, "structure": {"cell": {"a": 5.815, "c": 14.292}, "sites": [["Cs", "4i", 0.2592, 0.2592, 0], ["Cu", "4e", 0, 0.5, 0.25], ["Ti", "2b", 0, 0, 0.25], ["Se", "8o", 0.242, 0.242, 0.3439]], "relaxed_in": "r²SCAN+rVV10", "starting_structure": "a measured one from the Crystallography Open Database"}, "ground_state": {"method": "r²SCAN+rVV10", "program": "dft", "energy_above_hull_meV_per_atom": 0, "band_gap_eV": 1.54, "magnetic_order": "none"}, "notes_on_the_results": {"notes": ["Spin–orbit coupling doesn't change the gap in r²SCAN on this structure, and so is taken not to change HSE06's."]}, "run_times": {"this_property": ["HSE06 single point with band energies (18 atoms, 18 k-points, bands at 6 k-points): 41 s on 16 vCPUs (AMD EPYC).", "r²SCAN single point, 2 runs (18 atoms): 13 s (18 k-points) and 25 s (100 k-points) on 4 vCPUs (AMD EPYC).", "r²SCAN single point with band energies (18 atoms, 18 k-points, bands at 30 k-points): 11 s on 16 vCPUs (AMD EPYC).", "r²SCAN single point with band energies (18 atoms, 18 k-points, bands at 12 k-points): 28 s on 4 vCPUs (AMD EPYC).", "r²SCAN+SOC single point with band energies (18 atoms, 18 k-points, with a search for the band edges over many further k-points): 31 s on 16 vCPUs (AMD EPYC).", "Together these used 27 vCPU-minutes.", "Of these, the runs added for a study of the band edges with spin–orbit coupling (methods run: r²SCAN, r²SCAN+SOC) used 16 vCPU-minutes.", "A calculation may also rest on runs that weren't added for it."]}}